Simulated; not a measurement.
{"formula": "Li5TaO5", "space_group": "C2/m", "property": "effective masses", "method": {"name": "r²SCAN without spin–orbit coupling or phonons, as the bare bands' conductivity masses, averaged over each edge's carriers at 300 K", "program": "The DFT code and BoltzTraP2 26.3.1", "known_error": "In our tests against HSE06 with spin–orbit coupling, r²SCAN's mean masses were 8% off for the electrons of 12 semiconductors and 13% off for the holes of nine, which were mostly too light."}, "notes": ["A carrier's mass is the harmonic mean over directions.", "The distance to the next band is the least at one k-point, among the states within 0.1 eV of the edge.", "Spin–orbit coupling on its heavy atoms can change the masses markedly.", "Coordinates of k are in the reciprocal axes of the conventional cell.", "The remaining notes are on the crystal's structure and ground state.", "In a wide-gap oxide of Ti, V, Nb, Ta, Mo or W, the gap in r²SCAN is typically 0 to 15% below the measured edge of absorption, by our tests."], "caution": "The crystal's structure or ground state is in some doubt; see the notes after the results.", "structure": {"cell": {"a": 9.709, "b": 3.993, "c": 5.794, "beta": 108.63}, "sites": [["Li", "2a", 0, 0, 0], ["Li", "4i", 0.2857, 0, 0.1534], ["Li", "4i", 0.308, 0, 0.6393], ["Ta", "2c", 0, 0, 0.5], ["O", "2d", 0, 0.5, 0.5], ["O", "4i", 0.1459, 0, 0.3265], ["O", "4i", 0.1568, 0, 0.8177]], "relaxed_in": "r²SCAN", "starting_structure": "a calculated one from the Materials Project"}, "values": {"electron_mass_mₑ": 1.2, "electron_masses_by_direction_mₑ": {"along b": 0.56, "at 29° from the normal to the ab plane": 1.8, "at 29° from a": 6.1}, "electron_density_of_states_mass_mₑ": 2.1, "effective_density_of_conduction_states_at_300_K_per_cm3": 7.8e+19, "conduction_bottom_at": "Γ", "distance_to_the_next_conduction_band_eV": 0.04, "hole_mass_mₑ": 2.0, "hole_masses_by_direction_mₑ": {"at 26° from the normal to the ab plane": 1.4, "along b": 1.5, "at 26° from a": 12}, "hole_density_of_states_mass_mₑ": 6.4, "effective_density_of_valence_states_at_300_K_per_cm3": 4e+20, "valence_top_at": "near k = (0, 0.56, 0)", "distance_to_the_next_valence_band_eV": 0.05}, "ground_state": {"method": "r²SCAN", "program": "dft", "energy_above_hull_meV_per_atom": 4, "magnetic_order": "none"}, "notes_on_the_results": {"notes": ["The remaining notes are on the crystal's structure and ground state.", "Learned potentials relaxed some other structures of this formula and put them higher, and DFT didn't calculate them, so one may still be lower."]}, "run_times": {"this_property": ["r²SCAN single point with band energies, 2 runs (11 atoms, 100 k-points): 2 s (bands at 1 k-point) and 10 s (bands at 144 k-points) on 4 vCPUs (AMD EPYC).", "r²SCAN single point with band energies, 4 runs (11 atoms, 100 k-points): from 3 s (bands at 298 k-points) to 9 s (bands at 320 k-points) on 16 vCPUs, summing to 19 s.", "BoltzTraP2, band interpolation and Boltzmann transport (11 atoms, 7 bands, 658 irreducible k-points): 15 s on 4 vCPUs (AMD EPYC).", "Together these used 6.9 vCPU-minutes."]}}